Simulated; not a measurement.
{"formula": "La5Ni", "space_group": "Cm", "property": "magnetic ground state among collinear orders", "method": {"name": "r²SCAN", "program": "dft", "known_error": "On metals with no moment on V to Ni or in an f shell in our tests, it told rightly whether a magnet has a net moment or is an antiferromagnet in 4 of 7, gave moments to 7 of 18 that have no magnetic order, and made weak magnets' moments several times too large. Its competing phases and elements may have used any of our builds. Put on one zero, their energies agreed within 0.13 meV per atom in nine of ten, but about one magnetic run in fifty ended in another state."}, "notes": ["The moments are spins alone, and a site's is that within a sphere whose radius is about 0.4 of its atom's shortest bond.", "A label such as La1 counts that element's sites, in the structure's order.", "The polarisation is averaged over about 0.1 eV.", "r²SCAN can give a metal moments that are too large, or that the real one lacks, and can choose the wrong order."], "caution": "Some of these results are doubtful; see the notes after them.", "values": {"magnetic_order": "ferrimagnetic", "kind_of_order_is_decided_in_this_method": true, "net_moment_μB_per_formula_unit": 0.11, "magnetisation_T": 0.006, "site_moments_μB": {"La1": -0.1, "La4": 0.05, "La5": 0.05}, "spin_polarisation_at_fermi_level_percent": 3, "list_of_orders": [{"order": "weak moments", "energy_meV_per_magnetic_atom": 0}, {"order": "parallel spins", "energy_meV_per_magnetic_atom": 15.4}, {"order": "no moments", "energy_meV_per_magnetic_atom": 29}]}, "structure": {"cell": {"a": 12.6, "b": 3.727, "c": 8.961, "beta": 107.02}, "sites": [["La", "2a", 0, 0, 0], ["La", "2a", 0.0638, 0, 0.4239], ["La", "2a", 0.2952, 0, 0.1881], ["La", "2a", 0.3642, 0, 0.619], ["La", "2a", 0.6802, 0, 0.7975], ["Ni", "2a", 0.7329, 0, 0.3947]], "relaxed_in": "r²SCAN", "starting_structure": "a calculated one from the Alexandria database"}, "ground_state": {"method": "r²SCAN", "program": "dft", "energy_above_hull_meV_per_atom": 59}, "notes_on_the_results": {"notes": ["By their coarse meshes of k-points, the list's energies can be several meV off.", "Spins are parallel out to 3.73 Å, and opposed in all of the La1–La5 pairs at 3.79 Å and in all of the La1–La4 pairs at 3.83 Å.", "This is the lowest state found from ten collinear starts. The list's distances and energies, per magnetic atom, are from rougher runs with fewer k-points, on the structure relaxed from parallel spins. With the two compared states relaxed and with the full k-points, the best other state whose large spins aren't parallel, which has no moments, lies 12.5 meV per magnetic atom higher. The atoms that count as magnetic here are 3/5 of the La."]}}